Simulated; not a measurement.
{"formula": "TaW4Si10", "space_group": "I4/mmm", "property": "optical response and colour of a metal", "method": {"name": "r²SCAN", "program": "dft", "known_error": "In our tests on 21 metals, its reflectance near 633 nm missed the measured one by 4 percentage points in the median, but by 19 to 28 in copper, TiN and AuAl₂, and in an earlier test by 38 in VN."}, "notes": ["The spectrum is that of independent particles, without local fields or spin–orbit coupling. The free electrons' damping isn't calculated, but taken as 0.1 eV. The transitions between bands are smeared by 0.1 eV, and their lifetimes, which would smooth peaks and dips, are left out.", "A reflectance is a flat surface's at normal incidence, and the colour is that of its mirror reflection in daylight. They and ε are means over polarisations. The film is free-standing and has that mean ε, and the sunlight is AM1.5G. The sphere is far smaller than the wavelength, and a value for a range is a mean over photon energy.", "The lowest plasmon is taken as the first energy at which ε₁ rises through zero with an ε₂ under 2, or under 5 if that zero is sharp."], "structure": {"cell": {"a": 3.219, "c": 39.403}, "sites": [["Ta", "2a", 0, 0, 0], ["W", "4e", 0, 0, 0.2005], ["W", "4e", 0, 0, 0.3984], ["Si", "4e", 0, 0, 0.0682], ["Si", "4e", 0, 0, 0.134], ["Si", "4e", 0, 0, 0.2668], ["Si", "4e", 0, 0, 0.3323], ["Si", "4e", 0, 0, 0.4654]], "relaxed_in": "r²SCAN", "starting_structure": "a calculated one from the Materials Project"}, "values": {"unscreened_plasma_energy_of_free_electrons_eV": 3.13, "least_unscreened_plasma_energy_over_polarisations_eV": 2.31, "polarisation_of_plasmon_and_onset": "across c", "lowest_plasmon_eV": null, "interband_onset_eV": null, "reflectance_percent": {"450 nm": 52, "550 nm": 46, "633 nm": 44, "650 nm": 43}, "permittivity_at_633_nm": {"ε1": 23, "ε2": 8.4}, "interband_ε2": {"0.5 eV": 12, "0.75 eV": 9.1, "1 eV": 11, "1.25 eV": 8.1, "1.5 eV": 7.6, "2 eV": 9.1, "3 eV": 22, "5 eV": 24}, "colour_CIELAB": {"L*": 74, "a*": 0, "b*": -5, "C*": 5}, "sunlight_absorbed_by_an_opaque_piece_percent": 55, "daylight_through_a_10_nm_film_percent": 23, "width_of_hyperbolic_range_eV": 0.0, "absorption_of_a_small_sphere_in_water_um2_per_um3": {"400 to 700 nm": 4.4, "700 to 1350 nm": 3.1}, "mean_interband_ε2_from_800_to_2500_nm": 9.3}, "ground_state": {"method": "r²SCAN", "program": "dft", "energy_above_hull_meV_per_atom": 16, "magnetic_order": "none"}, "notes_on_the_results": {"notes": ["The free electrons' plasma energy is 3.13 eV (3.5 across c and 2.3 along c). The plasmon is given for light polarised across c, where the crystal conducts best. That polarisation's ε₁ first rises through zero at 0.74 eV, but with an ε₂ of 10 that is too damped to count as a plasmon. That polarisation has no plasmon up to 21 eV.", "Up to 8 eV, the mean ε₂ of the transitions between bands has local peaks of 25 at 2.8 eV and 26 at 5.4 eV. For light polarised across c, the ε₂ of the transitions between bands is already over 1 at 0.3 eV, the lowest energy that is looked at, so no onset is given.", "At 633 nm, depending on the polarisation, it reflects 41% across c and 50% along c, a contrast of 9 points.", "Between 0.5 and 5 eV, a small sphere of it in water absorbs with its most prominent peak at 0.72 eV, where its cross-section for each volume is 5.5 μm² per μm³ and ε is −1.6 + 10i for the polarisation that absorbs most. By 5 eV that cross-section has risen further, to 20. The sphere's plasmon needs ε₁ near −3.5 and a small ε₂.", "From 0.39 eV to 0.74 eV, ε₁ is negative for one polarisation and positive for another, and that is the widest of several such stretches. But to count as hyperbolic it has to be larger in size than ε₂ in both, and no such range is 0.05 eV wide. Within that stretch it comes nearest at 0.62 eV, where ε is −11 + 12i across c and 16 + 18i along c."]}, "run_times": {"this_property": ["r²SCAN single point with independent-particle optics (15 atoms, 400 k-points, 100-point k-mesh for the optics, 144 bands, k·p interpolation between the k-points): 89 s on 4 vCPUs (AMD EPYC)."]}}